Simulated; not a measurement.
{"formula": "RbNa2VCl6", "space_group": "R3", "property": "relaxed structure and formation energy", "method": {"name": "r²SCAN+U+rVV10 (U = 1 eV on V)", "program": "dft", "known_error": "On oxides and halides with a U in our tests, it missed measured formation enthalpies by 0.03 eV per atom and volumes by 2% on average. Its competing phases and elements may have used any of our builds. Put on one zero, their energies agreed within 0.13 meV per atom in nine of ten, but about one magnetic run in fifty ended in another state."}, "notes": ["A learned potential took the relaxation's first steps, and DFT finished it. No distortion of lower symmetry was looked for, except any that an order of spins or orbitals brings, so the crystal may be unstable against one.", "The hull is built from a list of measured and predicted phases of these elements, in the same method. Most of those were relaxed by a learned potential and then loosely by DFT, which in a few left the potential's cell as it was.", "The energies of the metals with a U, and of O₂, F₂ and Cl₂, each have a shift that is fitted to measured formation enthalpies.", "A label such as Na1 counts that element's sites, in the structure's order.", "The formation energy is relative to bcc Rb, bcc Na, V's fitted energy and Cl₂'s fitted energy.", "Our list of phases has no other structure of this formula, so none was compared.", "In our tests on five chlorides and bromides, the gap in r²SCAN with a U was up to 1.5 eV too narrow.", "r²SCAN+U+rVV10 can choose the wrong magnetic order, or give one to a crystal that really has none."], "caution": "Some of these results are doubtful; see the notes after them.", "structure": {"cell": {"a": 6.926, "c": 18.815}, "sites": [["Rb", "3a", 0, 0, 0], ["Na", "3a", 0, 0, 0.1933], ["Na", "3a", 0, 0, 0.7134], ["V", "3a", 0, 0, 0.521], ["Cl", "9b", 0.0118, 0.298, 0.4515], ["Cl", "9b", 0.0898, 0.72, 0.2663]], "relaxed_in": "r²SCAN+U+rVV10 (U = 1 eV on V)", "before_relaxation": {"source": "a calculated one from the Alexandria database", "space_group": "R3", "cell": {"a": 7.071, "c": 19.214}, "sites": [["Rb", "3a", 0, 0, 0], ["Na", "3a", 0, 0, 0.1975], ["Na", "3a", 0, 0, 0.7168], ["V", "3a", 0, 0, 0.5221], ["Cl", "9b", 0.0047, 0.2878, 0.4525], ["Cl", "9b", 0.0918, 0.7142, 0.2658]]}}, "values": {"formation_energy_eV_per_atom": -1.853, "energy_above_hull_meV_per_atom": 64, "band_gap_eV": 1.55, "gap_is_direct": false, "least_direct_gap_eV": 1.64, "density_g_per_cm3": 2.52, "volume_Å3_per_atom": 26.06, "magnetic_order": "ferromagnetic", "kind_of_order_is_decided_in_this_method": false, "net_moment_μB_per_formula_unit": 2.0, "dimensions_of_bonding": 3, "is_polar": true, "nearest_neighbours_Å": {"V–Cl": 2.41, "Na–Cl": 2.69, "Rb–Cl": 3.08}, "neighbours": {"Rb": "6 Cl (3 at 3.08 and 3 at 3.36 Å) [RbCl₆ octahedron, angles 81 to 104°]", "Na1": "6 Cl (3 at 2.69 and 3 at 2.89 Å) [NaCl₆ octahedron, angles 72 to 98°]", "Na2": "6 Cl (3 at 2.76 and 3 at 2.86 Å) [NaCl₆ octahedron, angles 70 to 103°]", "V": "6 Cl at 2.41 Å [VCl₆ octahedron, angles 86 to 95°]", "Cl1": "1 V at 2.41 Å, 2 Na at 2.76 and 2.89 Å and 1 Rb at 3.36 Å", "Cl2": "1 V at 2.41 Å, 2 Na at 2.69 and 2.86 Å and 1 Rb at 3.08 Å"}, "shortest_distances_of_other_pairs_Å": {"Na–V": 3.62, "Rb–Na": 3.64}, "lowest_mixture_of_other_formulas": [{"formula": "Rb3V2Cl9", "space_group": "P6_3/mmc", "share_of_atoms": 0.467, "formation_energy_eV_per_atom": -1.888, "structure_is_by_analogy": true}, {"formula": "NaCl", "space_group": "Fm-3m", "share_of_atoms": 0.4, "formation_energy_eV_per_atom": -2.091, "structure_is_from": "the Materials Project"}, {"formula": "VCl3", "space_group": "P-1", "share_of_atoms": 0.133, "formation_energy_eV_per_atom": -1.498, "structure_is_from": "the Materials Project"}], "energy_above_that_mixture_meV_per_atom": 64}, "notes_on_the_results": {"notes": ["The lowest orders that were compared lie within 1 meV per magnetic atom of each other, so in this method the crystal would order only below about 10 K, if at all, unless other pairs of spins couple more strongly.", "Through its 6 Cl, Na1 shares edges with 3 V, and corners with 6 Na (Na–Cl–Na 119 to 147°). Through its 6 Cl, Na2 shares a face with 1 V, and corners with 6 Na (Na–Cl–Na 119 to 147°) and 3 V. Through its 6 Cl, V shares a face with 1 Na, edges with 3 Na, and corners with 3 Na. That count leaves out Rb.", "The magnetic order is undecided, since the lowest states are too close to rank with confidence.", "The gap depends on the order: in r²SCAN+U+rVV10 and on the same k-points, another state, with opposed spins and no net moment, has a gap that is 0.10 eV wider.", "Occupations of the d shells' natural orbitals, out of 1 for each spin, with U = 1 eV on V: V, majority 0.99 × 2, 0.28 × 2, 0.12 and minority 0.23 × 2, 0.08, 0.06 × 2.", "The electrons with a U may settle in several states, and this is the lowest that a search found in this cell.", "The band gap is indirect, from the zone-boundary point k = (0.5, 0, 0.5) to Γ. Both edges of the gap belong to the majority spin. The least direct gap within one spin lies at the zone-boundary point k = (0.5, 0, 0.5). Here k is in the reciprocal axes of the conventional cell."]}, "run_times": {"relaxation_and_ground_state": ["The learned potential PET-OMat, first guess at the structure, which DFT may not use (10 atoms): 8 s on 4 vCPUs (AMD EPYC).", "r²SCAN+U+rVV10 single point (10 atoms, 50 k-points, spin-polarised): 78 s on 4 vCPUs (Intel Xeon).", "r²SCAN+U+rVV10 search for the lowest filling of the orbitals, 2 runs (10 atoms, spin-polarised, light settings): 28 s (16 k-points) and 86 s (2×2×2 k-mesh) on 4 vCPUs (Intel Xeon).", "r²SCAN+U+rVV10 single point, 7 runs: from 8 s (10 atoms, 25 k-points, spin-polarised, light settings) to 56 s (20 atoms, 16 k-points, spin-polarised, light settings) on 4 vCPUs (Intel Xeon), summing to 2.4 min.", "r²SCAN+U+rVV10 single point, 5 runs (spin-polarised): from 5 s (20 atoms, 16 k-points, light settings) to 37 s (20 atoms, 100 k-points) on 16 vCPUs, summing to 88 s.", "r²SCAN+U+rVV10 relaxation (10 atoms, 50 k-points, spin-polarised, 5 steps): 18 s on 16 vCPUs (Intel Xeon).", "r²SCAN+U+rVV10 single point with band energies, 2 runs (10 atoms, 200 k-points, spin-polarised): 9 s (bands at 41 k-points) and 14 s (bands at 10 k-points) on 16 vCPUs.", "Together these used 57 vCPU-minutes."]}}